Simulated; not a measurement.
{"material": "amorphous SiO₂/largely crystalline HfO₂ with an oxide layer of 50% Ga and 50% Sc", "family": "dipole layers between amorphous silica and largely crystalline hafnia", "design": {"dopant": "Ga", "codopant": "Sc", "share": 50}, "added_cations_1e14_per_cm2": {"Ga": 3.63, "Sc": 3.63}, "method": "Learned potentials made this structure. NEP89 quenched the two films, and PET-MAD relaxed them, and then, with every mass set to 25 u, melted the middle of the stack at 5000 K, held it at 3200 K for 4.5 ps, cooled it to 1400 K in 9 ps and then to 100 K, and relaxed it. r²SCAN at 500 eV (PAW, Γ point, dipole correction) then relaxed it for up to 12 steps, towards 0.12 eV/Å. Atoms tagged 0 stayed where the potentials put them, and those tagged 2 moved as one body. The undoped stacks' and crystalline oxides' values were calculated beforehand in the DFT code, with the same PAW files. A threshold shift is the vacuum step of a blank, which is the same stack with a layer of HfO₂, less this stack's.", "check_against_measurements": "This method missed its check: for six elements, differences between mean shifts were 0.32 V off, where 0.25 was allowed and predicting no change gives 0.44. That supports a large change's direction, and not its size. The other quantities are unchecked. No measured shift was compared for Ga. Measured with Sc alone, in other stacks: −0.05 V for a whole film of its oxide, with fixed charge taken out (Adachi et al., ECS Transactions 11(4), 157, 2007).", "limits": "There is no silicon channel, gate metal or fixed charge, and the layer was put at the interface by hand. The potentials have no explicit long-range electrostatics. PET-MAD's energies favour large dipoles more than r²SCAN's do, so it probably exaggerates differences between layers. The slab's free faces can set its gap. The melt's height is fixed by an assumed volume for each oxide, which the added thickness mostly repeats.", "note": "This is one small glass. Its step scatters from glass to glass by 0.6 to 1.2 V, depending on the layer, so only the mean of many is a prediction. A state's shares are as the DFT code divides it among the atoms, and another division would give other shares.", "zero_of_the_shifts": "The blank only adds HfO₂ to HfO₂, which should shift nothing, yet its vacuum step lies 0.26 ± 0.05 V from that of the stack with no layer, for an unknown cause. So the zero of these shifts is unsure by about that much, and those from the blank were mostly more negative than the measured ones. This layer's mean shift is negative from the blank and positive from the stack with no layer, so the calculation doesn't show which way it moves a threshold.", "threshold_shift_of_all_cells_V": {"mean": -0.052, "standard_error": 0.061, "cells": 126, "mean_from_the_stack_with_no_layer": 0.207}, "r2SCAN": {"vacuum_step_hafnia_less_silica_eV": -1.761, "slab_gap_eV": 4.131, "highest_filled_state_shares": {"O": 0.95, "Si": 0.0, "Hf": 0.05, "Ga": 0.0, "Sc": 0.0}, "lowest_empty_state_shares": {"O": 0.44, "Si": 0.01, "Hf": 0.14, "Ga": 0.08, "Sc": 0.32}, "threshold_shift_V": 0.116, "largest_force_left_eV_per_angstrom": 0.051, "dopants": {"Ga": {"effective_coordination_number": 4.12, "oxygen_bond_angstrom": 1.857, "share_of_its_oxygens_on_Si": 0.31, "share_of_its_oxygens_on_Hf": 0.62}, "Sc": {"effective_coordination_number": 4.68, "oxygen_bond_angstrom": 2.051, "share_of_its_oxygens_on_Si": 0.17, "share_of_its_oxygens_on_Hf": 0.78}}, "Si_O_Si_bridges": 44, "oxygens_on_one_Si": 8, "O_O_bonds": 0}, "structure_from_the_learned_potentials": {"cell_angstrom": [10.5, 10.5, 28.0], "elements": "O Si Si O O Si Si O O Si O O Si O O O O O Si O O O O O O O O O Si O O Si O O O Si Si O O O Si O O O Si O O Si O O Si Si Si O Si O O O O Si O O Si Si Si O Si Si O O O O O O Hf O Hf Hf O O O O Hf Hf O Hf O O O O O O Hf Hf O O Hf Hf O O Hf O O Hf Hf O O O O Hf Hf O O Hf O O Hf O O O O O Hf O O Hf O Hf O Hf O O O O Hf O O O Hf O O O O Hf Ga O O Ga O Sc Ga Sc O Ga O O Sc O Sc O O O O O", "tags": "01110100000101101000111101010101000000001111011110100011100101011101100111221122212122111222121122112212222111121121112212121211122222121122112111111111111111111111", "positions_angstrom": [[0.079, 10.281, 7.434], [8.686, 4.03, 12.645], [7.192, 5.669, 10.561], [0.9, 3.594, 9.616], [1.404, 2.57, 7.23], [6.604, 3.071, 8.901], [5.028, 10.358, 6.798], [2.867, 2.865, 5.12], [10.083, 4.404, 7.453], [9.795, 4.608, 5.842], [2.537, 8.238, 8.202], [8.043, 5.302, 11.888], [1.362, 2.436, 5.608], [9.299, 8.499, 11.338], [4.729, 0.313, 10.763], [9.0, 10.304, 5.274], [7.916, 6.889, 9.801], [5.268, 10.115, 8.377], [1.043, 3.939, 8.03], [8.203, 4.44, 5.491], [8.678, 9.123, 8.819], [5.789, 6.181, 11.14], [9.139, 3.013, 11.472], [0.715, 9.351, 9.7], [4.459, 1.349, 6.494], [8.069, 0.679, 12.013], [0.972, 0.906, 5.218], [4.393, 8.192, 10.151], [0.024, 10.211, 5.796], [1.725, 3.754, 12.164], [4.045, 9.175, 6.265], [4.408, 1.923, 10.634], [6.815, 3.069, 7.274], [0.403, 8.743, 5.275], [2.076, 5.134, 7.635], [9.358, 0.05, 8.486], [3.682, 5.298, 7.857], [0.218, 3.483, 5.081], [10.279, 6.094, 5.392], [7.656, 1.917, 5.155], [4.306, 6.631, 10.685], [2.098, 5.091, 14.356], [10.025, 4.538, 13.43], [2.845, 2.104, 10.298], [0.621, 7.326, 6.015], [3.886, 5.617, 9.453], [4.675, 2.541, 12.102], [5.269, 9.543, 9.912], [6.742, 9.168, 10.533], [2.228, 7.192, 5.804], [0.412, 8.443, 11.053], [4.264, 2.882, 5.966], [7.805, 0.562, 6.02], [8.265, 0.832, 7.565], [8.576, 1.628, 10.83], [5.104, 2.679, 9.382], [7.01, 4.537, 9.44], [6.435, 10.212, 6.016], [4.238, 3.925, 7.223], [1.071, 4.081, 13.616], [4.31, 6.599, 7.103], [0.897, 7.084, 10.214], [3.308, 7.849, 6.813], [1.503, 2.762, 10.882], [1.085, 7.993, 8.824], [9.625, 0.935, 9.792], [7.058, 3.302, 5.703], [8.141, 8.433, 10.157], [3.41, 6.519, 12.019], [5.545, 3.432, 5.086], [0.199, 7.421, 7.6], [7.401, 2.007, 9.795], [9.659, 7.501, 19.284], [7.43, 5.048, 15.725], [4.208, 3.894, 21.393], [0.327, 3.896, 22.867], [5.692, 9.093, 18.848], [3.185, 7.422, 17.082], [5.624, 5.648, 20.91], [3.094, 5.643, 21.105], [2.768, 0.392, 22.915], [1.749, 0.141, 19.001], [6.872, 2.142, 22.493], [0.85, 5.445, 18.638], [8.346, 5.644, 21.105], [6.873, 9.142, 22.493], [9.928, 9.666, 16.985], [2.498, 5.434, 17.064], [4.404, 9.157, 17.313], [8.018, 7.392, 22.917], [5.577, 3.896, 22.865], [5.621, 2.146, 20.908], [2.474, 3.442, 16.328], [1.623, 9.141, 22.495], [4.011, 3.163, 14.957], [9.763, 3.799, 19.266], [1.623, 5.642, 22.496], [4.21, 7.394, 21.394], [6.854, 8.792, 14.752], [9.874, 5.574, 17.366], [1.623, 2.143, 22.493], [0.327, 0.396, 22.866], [1.043, 2.9, 14.788], [9.46, 3.893, 21.393], [9.459, 7.395, 21.393], [0.326, 7.398, 22.869], [0.372, 2.147, 20.91], [4.558, 0.436, 19.209], [1.554, 1.517, 16.823], [6.471, 6.787, 15.409], [5.6, 5.811, 18.83], [3.095, 9.142, 21.105], [5.179, 6.517, 16.902], [8.03, 9.59, 16.415], [8.018, 0.392, 22.916], [3.336, 7.467, 14.944], [6.163, 3.542, 14.992], [4.725, 3.961, 19.19], [2.768, 7.39, 22.918], [3.094, 2.145, 21.104], [6.573, 2.906, 16.993], [8.345, 9.144, 21.105], [3.062, 0.255, 17.587], [2.769, 3.892, 22.919], [2.131, 9.23, 16.473], [9.459, 0.394, 21.392], [3.927, 2.115, 17.337], [5.476, 2.244, 18.556], [7.423, 5.099, 18.524], [4.208, 0.394, 21.392], [5.576, 0.398, 22.866], [0.374, 5.648, 20.911], [8.345, 2.144, 21.103], [5.576, 7.397, 22.869], [0.32, 9.166, 18.738], [0.373, 9.147, 20.909], [1.59, 7.449, 18.412], [6.927, 10.326, 17.88], [6.874, 5.642, 22.495], [5.624, 9.146, 20.91], [4.269, 7.368, 19.216], [5.331, 5.452, 14.274], [8.019, 3.892, 22.918], [0.288, 2.045, 18.734], [8.424, 6.694, 18.211], [7.955, 7.554, 16.646], [7.624, 3.351, 13.654], [3.6, 6.004, 13.751], [9.563, 2.285, 17.123], [10.398, 1.166, 15.603], [1.365, 0.301, 12.675], [7.185, 0.164, 13.653], [8.471, 0.528, 15.091], [4.204, 1.748, 13.673], [3.089, 0.288, 13.562], [6.864, 7.493, 19.047], [8.524, 3.976, 17.305], [0.741, 1.51, 11.59], [2.226, 9.113, 14.496], [0.625, 10.379, 14.302], [1.319, 8.928, 12.301], [9.705, 0.364, 19.33], [1.655, 3.576, 18.347], [5.859, 1.433, 14.423]]}, "structure_after_r2SCAN": {"cell_angstrom": [10.5, 10.5, 28.0], "elements": "O Si Si O O Si Si O O Si O O Si O O O O O Si O O O O O O O O O Si O O Si O O O Si Si O O O Si O O O Si O O Si O O Si Si Si O Si O O O O Si O O Si Si Si O Si Si O O O O O O Hf O Hf Hf O O O O Hf Hf O Hf O O O O O O Hf Hf O O Hf Hf O O Hf O O Hf Hf O O O O Hf Hf O O Hf O O Hf O O O O O Hf O O Hf O Hf O Hf O O O O Hf O O O Hf O O O O Hf Ga O O Ga O Sc Ga Sc O Ga O O Sc O Sc O O O O O", "tags": "01110100000101101000111101010101000000001111011110100011100101011101100111221122212122111222121122112212222111121121112212121211122222121122112111111111111111111111", "positions_angstrom": [[0.079, 10.281, 7.434], [8.76, 4.112, 12.498], [7.152, 5.705, 10.514], [0.925, 3.623, 9.604], [1.404, 2.57, 7.23], [6.591, 3.068, 8.884], [5.028, 10.358, 6.798], [2.867, 2.865, 5.12], [10.083, 4.404, 7.453], [9.795, 4.608, 5.842], [2.537, 8.238, 8.202], [8.056, 5.392, 11.817], [1.362, 2.436, 5.608], [9.286, 8.434, 11.341], [4.741, 0.31, 10.771], [9.0, 10.304, 5.274], [7.841, 6.922, 9.722], [5.268, 10.115, 8.377], [1.043, 3.939, 8.03], [8.203, 4.44, 5.491], [8.654, 9.161, 8.862], [5.767, 6.208, 11.142], [9.203, 3.14, 11.292], [0.678, 9.332, 9.691], [4.459, 1.349, 6.494], [8.256, 0.712, 11.89], [0.972, 0.906, 5.218], [4.394, 8.198, 10.108], [0.024, 10.211, 5.796], [1.85, 3.818, 12.059], [4.045, 9.175, 6.265], [4.398, 1.904, 10.558], [6.815, 3.069, 7.274], [0.403, 8.743, 5.275], [2.076, 5.134, 7.635], [9.358, 0.05, 8.486], [3.682, 5.298, 7.857], [0.218, 3.483, 5.081], [10.279, 6.094, 5.392], [7.656, 1.917, 5.155], [4.292, 6.647, 10.651], [2.131, 5.131, 14.287], [10.106, 4.652, 13.251], [2.822, 2.014, 10.244], [0.621, 7.326, 6.015], [3.892, 5.604, 9.446], [4.69, 2.614, 11.971], [5.273, 9.546, 9.907], [6.729, 9.177, 10.58], [2.228, 7.192, 5.804], [0.396, 8.405, 11.034], [4.264, 2.882, 5.966], [7.805, 0.562, 6.02], [8.265, 0.832, 7.565], [8.674, 1.713, 10.728], [5.09, 2.614, 9.291], [6.931, 4.546, 9.434], [6.435, 10.212, 6.016], [4.238, 3.925, 7.223], [1.129, 4.146, 13.47], [4.31, 6.599, 7.103], [0.898, 7.06, 10.197], [3.308, 7.849, 6.813], [1.539, 2.78, 10.838], [1.087, 7.982, 8.818], [9.72, 1.04, 9.685], [7.058, 3.302, 5.703], [8.116, 8.434, 10.173], [3.364, 6.568, 11.956], [5.545, 3.432, 5.086], [0.199, 7.421, 7.6], [7.412, 2.025, 9.776], [9.793, 7.706, 18.991], [7.554, 5.143, 15.41], [4.37, 4.076, 21.106], [0.488, 4.079, 22.58], [5.827, 9.263, 18.557], [3.318, 7.551, 16.932], [5.785, 5.831, 20.623], [3.255, 5.826, 20.818], [2.929, 0.575, 22.628], [1.912, 0.309, 18.802], [7.033, 2.325, 22.206], [0.987, 5.592, 18.391], [8.507, 5.826, 20.818], [7.034, 9.324, 22.206], [10.021, 9.835, 16.733], [2.66, 5.575, 16.89], [4.522, 9.333, 17.028], [8.179, 7.574, 22.63], [5.738, 4.079, 22.578], [5.782, 2.329, 20.62], [2.543, 3.578, 16.108], [1.784, 9.324, 22.207], [4.066, 3.256, 14.746], [9.908, 3.987, 18.993], [1.784, 5.825, 22.208], [4.371, 7.576, 21.107], [6.925, 8.895, 14.478], [10.042, 5.744, 17.078], [1.784, 2.325, 22.206], [0.488, 0.579, 22.579], [1.08, 2.946, 14.591], [9.621, 4.076, 21.106], [9.62, 7.578, 21.106], [0.487, 7.58, 22.582], [0.533, 2.33, 20.622], [4.707, 0.603, 18.934], [1.636, 1.639, 16.614], [6.605, 6.887, 15.117], [5.775, 5.974, 18.542], [3.256, 9.325, 20.818], [5.332, 6.669, 16.636], [8.145, 9.68, 16.138], [8.179, 0.575, 22.628], [3.356, 7.549, 14.806], [6.231, 3.622, 14.76], [4.872, 4.147, 18.924], [2.929, 7.573, 22.63], [3.256, 2.328, 20.817], [6.671, 3.067, 16.739], [8.506, 9.326, 20.818], [3.178, 0.422, 17.366], [2.93, 4.075, 22.631], [2.158, 9.33, 16.392], [9.62, 0.577, 21.105], [4.015, 2.296, 17.116], [5.584, 2.42, 18.292], [7.589, 5.274, 18.227], [4.369, 0.577, 21.105], [5.737, 0.58, 22.579], [0.535, 5.83, 20.623], [8.506, 2.327, 20.816], [5.737, 7.579, 22.581], [0.504, 9.327, 18.434], [0.534, 9.329, 20.622], [1.746, 7.567, 18.266], [7.074, 10.449, 17.588], [7.034, 5.825, 22.207], [5.784, 9.329, 20.623], [4.436, 7.537, 18.931], [5.369, 5.522, 14.1], [8.18, 4.075, 22.63], [0.401, 2.213, 18.468], [8.586, 6.866, 17.92], [8.111, 7.641, 16.316], [7.732, 3.354, 13.476], [3.626, 6.062, 13.672], [9.656, 2.454, 16.873], [10.442, 1.263, 15.403], [1.388, 0.309, 12.552], [7.218, 0.236, 13.441], [8.526, 0.639, 14.853], [4.227, 1.803, 13.533], [3.105, 0.346, 13.447], [7.02, 7.673, 18.738], [8.662, 4.162, 16.974], [0.717, 1.613, 11.617], [2.241, 9.183, 14.4], [0.643, 10.395, 14.179], [1.338, 8.93, 12.235], [9.86, 0.527, 19.046], [1.787, 3.715, 18.109], [5.902, 1.514, 14.237]]}, "run_times": ["melt and quench of 2 cells with the learned potential PET-MAD, 64 runs (164 atoms): 2,582 to 6,351 s each on 4 vCPUs (AMD EPYC, Intel Xeon).", "r²SCAN relaxation, 127 runs (164 atoms): 113 to 1,102 s each on 16 vCPUs (AMD EPYC, Intel Xeon).", "HSE06 single point, 4 runs (164 atoms): 692 to 893 s each on 16 vCPUs (AMD EPYC, Intel Xeon)."]}